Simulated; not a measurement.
{"formula": "K3InSi2O7", "space_group": "P6_3/mmc", "property": "relaxed structure and formation energy", "method": {"name": "r²SCAN", "program": "dft", "known_error": "On oxides and halides in our tests, it missed measured formation enthalpies by 0.07 eV per atom and volumes by 1% on average. Its competing phases and elements may have used any of our builds. Put on one zero, their energies agreed within 0.13 meV per atom in nine of ten, but about one magnetic run in fifty ended in another state."}, "notes": ["A learned potential took the relaxation's first steps, and DFT finished it. No distortion of lower symmetry was looked for, except any that an order of spins or orbitals brings, so the crystal may be unstable against one.", "The hull is built from a list of measured and predicted phases of these elements, in the same method. Most of those were relaxed by a learned potential and then loosely by DFT, which in a few left the potential's cell as it was.", "A label such as K1 counts that element's sites, in the structure's order.", "The formation energy is relative to bcc K, tetragonal In, diamond Si and O₂ molecules.", "Our list of phases has no other structure of this formula, so none was compared.", "The gap in r²SCAN is typically 20 to 30% too narrow, by our tests."], "structure": {"cell": {"a": 5.647, "c": 13.838}, "sites": [["K", "2b", 0, 0, 0.25], ["K", "4f", "1/3", "2/3", 0.5904], ["In", "2a", 0, 0, 0], ["Si", "4f", "1/3", "2/3", 0.1304], ["O", "2c", "1/3", "2/3", 0.25], ["O", "12k", 0.1756, 0.3512, 0.095]], "relaxed_in": "r²SCAN", "before_relaxation": {"source": "a guess, made by putting other elements into another crystal's structure, and relaxing or resizing it with learned potentials", "space_group": "P6_3/mmc", "cell": {"a": 5.659, "c": 13.801}, "sites": [["K", "2b", 0, 0, 0.25], ["K", "4f", "1/3", "2/3", 0.592], ["In", "2a", 0, 0, 0], ["Si", "4f", "1/3", "2/3", 0.1302], ["O", "2c", "1/3", "2/3", 0.25], ["O", "12k", 0.1758, 0.3516, 0.095]]}}, "values": {"formation_energy_eV_per_atom": -2.505, "energy_above_hull_meV_per_atom": 0, "cohesive_energy_eV_per_atom": 5.13, "band_gap_eV": 3.91, "gap_is_direct": true, "least_direct_gap_eV": 3.91, "density_g_per_cm3": 3.48, "volume_Å3_per_atom": 14.7, "magnetic_order": "none", "dimensions_of_bonding": 3, "is_polar": false, "nearest_neighbours_Å": {"Si–O": 1.62, "In–O": 2.16, "K–O": 2.75}, "neighbours": {"K1": "9 O (6 at 2.75 and 3 at 3.26 Å)", "K2": "9 O (6 at 2.83 and 3 at 2.99 Å)", "In": "6 O at 2.16 Å [InO₆ octahedron, angles 87 to 93°]", "Si": "4 O (3 at 1.62 and 1 at 1.65 Å) [SiO₄ tetrahedron]", "O1": "2 Si at 1.65 Å (180° apart) and 3 K at 3.26 Å", "O2": "1 Si at 1.62 Å, 1 In at 2.16 Å (Si–O–In 160°) and 4 K (1 at 2.75, 2 at 2.83 and 1 at 2.99 Å)"}, "shortest_distances_of_other_pairs_Å": {"K–Si": 3.06, "Si–Si": 3.31, "K–In": 3.46, "In–Si": 3.73, "K–K": 3.94}, "lowest_mixture_of_other_formulas": [{"formula": "K2SiO3", "space_group": "Cmce", "share_of_atoms": 0.564, "formation_energy_eV_per_atom": -2.538, "structure_is_by_analogy": true}, {"formula": "K5In3Si7O21", "space_group": "Pna2_1", "share_of_atoms": 0.308, "formation_energy_eV_per_atom": -2.636, "structure_is_from": "the Materials Project"}, {"formula": "In2O3", "space_group": "Ia-3", "share_of_atoms": 0.128, "formation_energy_eV_per_atom": -1.851, "structure_is_from": "the Materials Project"}], "energy_above_that_mixture_meV_per_atom": -25}, "notes_on_the_results": {"notes": ["Through its 6 O, In shares corners with 6 Si. Through its 4 O, Si shares corners with 3 In and 1 Si (Si–O–Si 180°). That count leaves out K.", "The K₂SiO₃ in the mixture lies 5 meV per atom below a measured form, which is in space group P2_1/c (COD 1530995).", "The relaxed crystal is itself among the listed phases, one built by analogy with a form of K₃ScSi₂O₇.", "No moments survive from a start with parallel spins.", "The band gap is direct, at Γ."]}, "run_times": {"relaxation_and_ground_state": ["The learned potential PET-MAD, first guess at the structure, which DFT may not use (26 atoms): 9 s on 4 vCPUs (AMD EPYC).", "r²SCAN single point, 2 runs (26 atoms): 19 s (147 k-points) and 22 s (32 k-points, spin-polarised) on 4 vCPUs (Intel Xeon).", "r²SCAN relaxation (26 atoms, 32 k-points, 5 steps): 17 s on 4 vCPUs (Intel Xeon).", "r²SCAN single point with band energies (26 atoms, 32 k-points, bands at 38 k-points): 7 s on 16 vCPUs (Intel Xeon).", "r²SCAN single point with band energies (26 atoms, 32 k-points, bands at 3 k-points): 14 s on 4 vCPUs (Intel Xeon).", "Together these used 7.3 vCPU-minutes."]}}